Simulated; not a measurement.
{"formula": "AuSn4SeS2", "space_group": "P2/m", "property": "orbital make-up of the electronic states", "method": {"name": "r²SCAN, with Löwdin's projections of the states", "program": "our DFT code", "known_error": "In our tests on 61 crystals, our DFT code and VASP agreed within 0.05 eV on a centre and 1 point on a share nine times in ten, but another choice of orbitals often changes a share by 10 to 60% of itself, and typically moves a centre by 0.1 eV, or by 0.3 for an early metal's d and 0.7 for a metal's p."}, "notes": ["Our DFT code projects the states on free atoms' orbitals, made orthogonal by Löwdin's method, and our own script averages over energy, so counts and shares are approximate.", "A shell's centre is the mean energy of the middle 80% of its filled states, over all its element's atoms, and its marks are the means around their 10% and 90% points. Its count includes its share of the bonds, so a formally empty shell has one too.", "Energies are from the Fermi level, and states are counted down to −12 eV, or −17 for Sn 5s, Sn 5p, Se 4p and S 3p. A shell may have gaps between its marks, so its centre is a mean and needn't be a level. Weight in a distant band can pull a mark far out, and the centre too.", "Densities of states are of both spins, and are converged to about 5%, except beside narrow peaks and in dips. Those at the Fermi level are averaged over about 0.1 eV, so beside a steep edge they take in its tail.", "The rest of the states lies in shells that aren't named, such as most elements' outer s, or in no orbital, as between the atoms. Most metals' empty p shells aren't projected on, so their neighbours' counts and shares take in part of that weight.", "These states are calculated without spin–orbit coupling, which would split Au 5d, Se 4p and Sn 5p."], "values": {"filled_shells": {"Au 5d": {"electrons_per_atom": 9.6, "centre_eV": -5.14, "lower_mark_eV": -6.2, "upper_mark_eV": -4.0}, "Sn 5s": {"electrons_per_atom": 1.8, "centre_eV": -6.58, "lower_mark_eV": -9.6, "upper_mark_eV": -1.5}, "Sn 5p": {"electrons_per_atom": 1.9, "centre_eV": null, "lower_mark_eV": null, "upper_mark_eV": -0.8}, "Se 4p": {"electrons_per_atom": 4.5, "centre_eV": -3.8, "lower_mark_eV": -7.4, "upper_mark_eV": -1.5}, "S 3p": {"electrons_per_atom": 4.5, "centre_eV": -3.95, "lower_mark_eV": -7.2, "upper_mark_eV": -1.7}}, "states_at_the_fermi_level_per_eV_per_atom": 0.29, "mean_states_per_eV_per_atom_in_ranges_from_the_fermi_level": {"−1.5 to 0 eV": 0.31, "−0.3 to 0 eV": 0.27, "0 to 0.3 eV": 0.37, "0 to 1.5 eV": 0.42}, "shares_at_the_fermi_level_percent": {"Sn 5p": 63, "S 3p": 13, "Sn 5s": 8, "Se 4p": 4, "Au 5d": 2, "the rest": 10}, "states_at_the_fermi_level_per_eV_per_atom_of_its_element": {"Au 5d": 0.035, "Sn 5s": 0.047, "Sn 5p": 0.36, "Se 4p": 0.096, "S 3p": 0.15}}, "structure": {"cell": {"a": 7.132, "b": 3.973, "c": 7.193, "beta": 107.82}, "sites": [["Au", "1a", 0, 0, 0], ["Sn", "2m", 0.2376, 0, 0.7483], ["Sn", "2n", 0.2377, 0.5, 0.2473], ["Se", "1e", 0.5, 0.5, 0], ["S", "1f", 0, 0.5, 0.5], ["S", "1g", 0.5, 0, 0.5]], "relaxed_in": "r²SCAN", "starting_structure": "a calculated one from the Alexandria database"}, "ground_state": {"method": "r²SCAN", "program": "our DFT code", "energy_above_hull_meV_per_atom": 113, "magnetic_order": "none"}, "notes_on_the_results": {"notes": ["Part of Sn 5p lies far down, among the s bands, which pull its lower mark down to −11.6 eV, and can pull its centre too, which comes out at −4.33 eV, so neither is given as a value.", "Within 1.5 eV of the Fermi level the density of states, per eV and atom and averaged over about 0.1 eV, is highest (0.59) at +0.95 eV. Within 1.5 eV of the Fermi level it is lowest (0.23) at −0.70 eV."]}, "run_times": {"this_property": ["Our DFT code, r²SCAN single point with density of states (8 atoms, 270 k-points, 1,700-point k-mesh for the density of states): 29 s on 16 vCPUs (AMD EPYC)."]}}